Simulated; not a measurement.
{"formula": "Ca2Ni17", "space_group": "R-3m", "property": "plasma frequency and Fermi velocity", "method": {"name": "r²SCAN", "program": "The DFT code and BoltzTraP2 26.3.1", "known_error": "In our tests on 28 metals, its plasma frequencies missed the measured ones by 13% in the median and were mostly too high, most of all in the magnets Fe and FeSn, at 1.7 and 2.6 times the measured."}, "notes": ["BoltzTraP2 interpolated the bands from 5253 irreducible k-points. The sums over the Fermi surface are at 300 K, without spin–orbit coupling. The plasma frequency is Drude's, unscreened. All electrons are taken to have one mean free path λ, which isn't calculated. Correlations that make electrons heavier are left out.", "These are the figures of the magnetic order that is given, and can change much with that order.", "The remaining notes are on the crystal's structure and ground state.", "r²SCAN can give a metal moments that are too large, or that the real one lacks, and can choose the wrong order."], "values": {"plasma_frequency_eV": 3.66, "rms_fermi_velocity_1e5_m_per_s": 2.64, "resistivity_times_mean_free_path_1e-16_ohm_m2": 13.0, "lowest_plasma_frequency_eV": 3.51, "highest_plasma_frequency_eV": 3.94, "resistivity_times_mean_free_path_along_best_axis_1e-16_ohm_m2": 10.9, "resistivity_times_mean_free_path_along_worst_axis_1e-16_ohm_m2": 14.5, "spin_polarisation_of_current_percent": 48}, "structure": {"cell": {"a": 8.25, "c": 11.95}, "sites": [["Ca", "6c", 0, 0, 0.3425], ["Ni", "6c", 0, 0, 0.0976], ["Ni", "9d", 0.5, 0, 0.5], ["Ni", "18f", 0.2897, 0, 0], ["Ni", "18h", 0.165, 0.835, 0.1786]], "relaxed_in": "r²SCAN", "starting_structure": "a calculated one from the Alexandria database"}, "ground_state": {"method": "r²SCAN", "program": "dft", "energy_above_hull_meV_per_atom": 14, "magnetic_order": "ferromagnetic"}, "notes_on_the_results": {"notes": ["The plasma frequency is 3.51 eV in the ab plane and 3.94 along c, with a root mean square of 3.66.", "The resistivity times λ is 14.5 × 10⁻¹⁶ Ω m² in the ab plane and 10.9 along c, with a harmonic mean of 13.0.", "The mean plasma frequency is 3.15 eV for the majority spin and 1.87 eV for the minority spin, which add in squares. In these sums the two spins have 0.15 and 0.76 states per eV and atom, with root-mean-square velocities of 5.68 and 1.47 × 10⁵ m/s. With one relaxation time, the current's spin polarisation is 48%, in favour of the majority spin."]}, "run_times": {"this_property": ["r²SCAN single point with band energies, 49 runs (19 atoms, 500 k-points, spin-polarised): from 54 s to 4.6 min (both of those: bands at 228 k-points) on 16 vCPUs, summing to 93 min.", "BoltzTraP2, band interpolation and Boltzmann transport, 5 runs (19 atoms): from 9 s (26 bands, 50 irreducible k-points) to 42 s (27 bands, 2,128 irreducible k-points) on 4 vCPUs (Intel Xeon), summing to 92 s.", "BoltzTraP2, band interpolation and Boltzmann transport (19 atoms, 27 bands, 5,253 irreducible k-points): 2.1 min on 32 vCPUs (AMD EPYC).", "Together these used 26 vCPU-hours."]}}